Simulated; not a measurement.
{"formula": "YNbRh2Sb2", "space_group": "Pmn2_1", "property": "piezoelectric response", "method": {"name": "r²SCAN, from the Berry phases and stresses of strained cells, the Born charges and the vibrations at Γ, at 0 K", "program": "dft", "known_error": "In our tests of r²SCAN on three crystals like wurtzite, d₃₃ was 2 to 20% from the measured one, and a soft crystal's coefficients, or those whose electrons' and atoms' parts largely cancel, can be much further off."}, "notes": ["The coefficients are the independent ones of one domain, in Voigt's notation, with x along a and y in the plane of a and b. e is for a held strain, and d for a free crystal. Both change sign in the inverted crystal.", "The values leave out spin–orbit coupling."], "caution": "The crystal's structure or ground state is in some doubt; see the notes after the results.", "values": {"largest_longitudinal_e_C_per_m2": 0.36, "largest_longitudinal_d_pC_per_N": 2.3, "largest_shear_d_pC_per_N": 3.7, "size_of_hydrostatic_d_pC_per_N": 1.2, "largest_longitudinal_g_mV_m_per_N": 11.1, "largest_thickness_coupling_k2_percent": 0.3, "largest_shear_thickness_coupling_k2_percent": 0.4, "largest_clamped_film_e31f_C_per_m2": 0.27, "largest_harvesting_figure_GPa": 0.36, "e_C_per_m2": {"e15": 0.23, "e24": -0.02, "e31": 0.35, "e32": -0.04, "e33": 0.2}, "d_pC_per_N": {"d15": 3.7, "d24": -0.4, "d31": 1.9, "d32": -1.3, "d33": 0.6}, "elastic_constants_GPa": {"C11": 218, "C12": 87.9, "C13": 91.4, "C22": 201, "C23": 86.2, "C33": 217, "C44": 59.3, "C55": 62.3, "C66": 58.1}}, "structure": {"cell": {"a": 4.476, "b": 8.972, "c": 6.337}, "sites": [["Y", "2a", 0, 0.1236, 0], ["Nb", "2a", 0, 0.6208, 0.0142], ["Rh", "2a", 0, 0.3905, 0.2737], ["Rh", "2a", 0, 0.849, 0.2341], ["Sb", "2a", 0, 0.13, 0.4957], ["Sb", "2a", 0, 0.624, 0.523]], "relaxed_in": "r²SCAN", "starting_structure": "a calculated one from the Open Quantum Materials Database"}, "ground_state": {"method": "r²SCAN", "program": "dft", "energy_above_hull_meV_per_atom": 0, "magnetic_order": "none"}, "notes_on_the_results": {"notes": ["The longitudinal e is largest in size along (x, y, z) = (0.75, 0.00, 0.66), at +0.36 C/m². Of that, +0.10 comes from the electrons with the atoms held, and +0.26 from the atoms' shifts, to which the vibration at 195 cm⁻¹ (52% Rh, 28% Nb and 16% Sb, by kinetic energy) gives +0.15.", "A plate's most nearly longitudinal thickness vibration has a coupling k² of up to 0.3%, with the plate's normal along (x, y, z) = (0.75, 0.00, 0.66). Along it, the static permittivity with the cell held is 23.1, and the stiffness against stretching is 217 GPa. A shear thickness vibration's k² is up to 0.4%, with the normal along a. Its motion is along (x, y, z) = (0.00, 0.00, 1.00), with an e of 0.23 C/m² in size and a stiffness at zero field of 62.3 GPa. The static permittivity along that normal is 23.0.", "In a film that its substrate holds in the plane, the transverse coefficient e₃₁,f, which is the charge on its faces for a stretch in the plane, is up to 0.27 C/m² in size, with the film's normal along c. With that normal, e₃₁,f is +0.27 C/m² for a stretch along (x, y, z) = (1.00, 0.00, 0.00), against −0.12 for one across that. Of the +0.27, +0.08 comes from the electrons with the atoms held, and +0.19 from the atoms' shifts, to which the vibration at 207 cm⁻¹ (37% Rh, 34% Nb and 21% Sb, by kinetic energy) gives +0.18. The harvesting figure e₃₁,f²/ε is up to 0.36 GPa, with the normal along c, where the film's relative permittivity is 23.2.", "In size, the largest longitudinal d is 2.3 pC/N, along (x, y, z) = (0.79, 0.00, 0.61). The largest voltage coefficient g of a plate with electrodes on its faces, which is d over the free crystal's permittivity, both along its normal, is 11.1 mV m/N, along (x, y, z) = (0.79, 0.00, 0.61). The largest shear coefficient of any cut is 3.7 pC/N in size, with the field along a, and the shear in a plane that contains the field. The hydrostatic coefficient, which is the polarisation that an equal pressure on all sides gives, is 1.2 pC/N in size. For a field along the polar axis, in whichever sense gives the larger result, the least of the three principal strain coefficients is −1.3 pC/N.", "The remaining notes are on the crystal's structure and ground state.", "Without spin–orbit coupling, a narrow gap in r²SCAN of a compound of Sb, Te, Hg or Tl can be too wide as well as too narrow."]}, "run_times": {"this_property": ["r²SCAN DFPT Γ-point phonons, permittivity and Born charges with their ground state (12 atoms, 96 k-points, further k-points of its own for the field's response): 4.3 min on 16 vCPUs (Intel Xeon).", "r²SCAN single point with Berry-phase polarisation, 4 runs (12 atoms, 192 k-points): 67 to 90 s each on 4 vCPUs (Intel Xeon), summing to 5.3 min.", "r²SCAN single point with Berry-phase polarisation, 3 runs (12 atoms, 192 k-points): 22 to 36 s each on 16 vCPUs (Intel Xeon), summing to 93 s.", "Together these used 1.9 vCPU-hours."]}}